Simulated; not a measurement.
{"formula": "Co8PdS8", "space_group": "Fm-3m", "property": "vacancy", "of": {"defect": "Co vacancy", "charge": 0}, "method": {"name": "r²SCAN supercell, relaxed in a fixed cell", "program": "dft", "known_error": "In 25 pure metals the vacancy's energy was 0.3 eV from the measured one on average and up to 1.1 eV off; no alloy or metallic compound was checked, and of magnetic compounds only two oxides, whose O vacancies were 0.3 and 0.9 eV too high."}, "notes": ["It is in an antiferromagnetic supercell of 68 atoms that repeats every 9.9 Å.", "In the compound the chemical potential of Co is at most its element's, and wherever it is lower, the vacancy costs less by as much."], "caution": "The crystal's structure or ground state is in some doubt; see the notes after the results.", "structure": {"cell": {"a": 9.933}, "sites": [["Co", "32f", 0.3736, 0.3736, 0.3736], ["Pd", "4a", 0, 0, 0], ["S", "8c", 0.25, 0.25, 0.25], ["S", "24e", 0.2493, 0, 0]], "relaxed_in": "r²SCAN", "starting_structure": "a calculated one from the Open Quantum Materials Database"}, "values": {"formation_energy_with_its_atom_put_in_its_element_eV": 0.73, "the_same_with_no_atom_moved_eV": 0.81, "element_as": "ferromagnetic fcc Co (space group Fm-3m, lower in r²SCAN than its usual form)", "change_of_net_moment_muB": 0.3}, "ground_state": {"method": "r²SCAN", "program": "dft", "energy_above_hull_meV_per_atom": 53, "magnetic_order": "antiferromagnetic", "kind_of_order_is_decided_in_this_method": false}, "notes_on_the_results": {"notes": ["Relaxing moves the nearest atoms: 4 S by 0.05 Å outwards on average; 3 Co by 0.05 Å inwards.", "A learned potential (PET-OMat) gave DFT its first guess, and found no other low minimum by pushing the atoms around this vacancy.", "The remaining notes are on the crystal's structure and ground state.", "The magnetic order is undecided, since the lowest states are too close to rank with confidence. DFT often gives a metal weak moments that the real one lacks, so this one's may not be real."]}, "run_times": {"this_property": ["The learned potential PET-OMat, relaxations of a supercell with a vacancy (67 atoms, 1 defect position): 47 s on 16 vCPUs (AMD EPYC).", "r²SCAN relaxation in a fixed cell, 2 runs (3×3×3 k-mesh, spin-polarised, 4 steps): 1.9 min (67 atoms) and 3.5 min (68 atoms) on 16 vCPUs.", "r²SCAN single point, 3 runs (spin-polarised): from 47 s (17 atoms, 8×8×8 k-mesh) to 13 min (67 atoms, 128 k-points) on 16 vCPUs (Intel Xeon), summing to 17 min.", "r²SCAN single point (17 atoms, 108 k-points, spin-polarised): 29 s on 4 vCPUs (AMD EPYC).", "Together these used 6.2 vCPU-hours.", "Its runs, timed or not, include those on the perfect crystal, but not any shared ones behind its element's energy."]}}